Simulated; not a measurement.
{"formula": "MnWO4", "space_group": "P2/c", "property": "magnetocrystalline anisotropy and orbital moments", "method": {"name": "r²SCAN with spin–orbit coupling, in the projected form, by second variation", "program": "dft", "known_error": "On insulators with first-row d³ or high-spin d⁵ ions in our tests, it missed the measured anisotropy by up to 0.35 meV per magnetic atom. On eight of those in the DFT code, second variation missed by up to 0.13 meV, which was half of that crystal's measured value, and gave the wrong sign for one with a tiny anisotropy. r²SCAN has no unique form for spins that can tilt. On 60 random magnets with small cells, in the DFT code but with older PAW data and coarser k-meshes, the spin–orbit part in its multicollinear form, which we trust less, differed from the projected form's by a median of 21%, and had the other sign for 6. In the projected form, second variation came within 10% of self-consistent runs for 56 of the 58 of those that had both."}, "notes": ["Spin–orbit coupling is added to the collinear state by second variation. In r²SCAN the spin moments within atomic spheres are Mn ±4.13 μB. This calculation leaves out the U, so its moments and gap differ from the ground state's. Without spin–orbit coupling, and on a rough k-mesh, the gap is about 2.1 eV.", "With so heavy an element, second variation can be a third off a self-consistent result.", "The anisotropy is for 0 K, and includes the dipolar energy.", "The remaining notes are on the crystal's structure and ground state.", "In our tests on oxides of divalent Mn or Ni, the gap in r²SCAN with a U was mostly too narrow, by up to 1.8 eV.", "r²SCAN+U can choose the wrong magnetic order, or give one to a crystal that really has none."], "caution": "Some of these results are doubtful; see the notes after them.", "structure": {"cell": {"a": 4.824, "b": 5.771, "c": 5, "beta": 91.1}, "sites": [["Mn", "2e", 0, 0.1816, 0.25], ["W", "2f", 0.5, 0.6799, 0.25], ["O", "4g", 0.2483, 0.1263, 0.6048], ["O", "4g", 0.2898, 0.3969, 0.0578]], "relaxed_in": "r²SCAN+U (U = 1.7 eV on Mn and 3 eV on W)", "starting_structure": "a measured one from the Crystallography Open Database"}, "values": {"anisotropy_constant_MJ_per_m3": 0.078, "anisotropy_energy_meV_per_magnetic_atom": 0.034, "easy_axis": "[0.93 0 1]", "hard_axis": "[1 0 −0.86]", "direction_is_clear_of_the_known_error": false}, "ground_state": {"method": "r²SCAN+U", "program": "dft", "energy_above_hull_meV_per_atom": 0, "magnetic_order": "antiferromagnetic"}, "notes_on_the_results": {"notes": ["In the calculated order, spins are parallel out to 4.44 Å, and opposed in all of the Mn–Mn pairs at 4.82 Å and in none at 5.00 Å. The real crystal's pattern can be another.", "The easiest direction comes out as [0.93 0 1]. Spins along b cost 0.0339 meV per magnetic atom more, and along [1 0 −0.86], the hardest, 0.1782. The barrier between the first two is K = 0.078 MJ/m³, to within about 0.001 from the k-points and their smearing. K is less than semilocal functionals usually miss by in an insulator, so which direction is easier isn't settled.", "In meV per magnetic atom, the energy along b less that along [0.93 0 1] is made of +0.092 from spin–orbit coupling in second variation and −0.058 from the dipolar fields between the atoms (without a sample's shape). Half the change in each element's spin–orbit energy is Mn +0.033, W +0.065, O −0.001. That splits what two elements cause together equally between them, and would add up to the first part if second order were exact.", "Orbital moments projected on orthogonalised (Löwdin) atomic orbitals are all under 0.002 μB.", "The dipolar part is summed over the spin density of the run without spin–orbit coupling. It leaves out each atom's field on itself, taking an atom to be all the points that lie nearest to it. With touching spheres as the atoms, it would be −0.062 meV per magnetic atom, in place of −0.058.", "In its projected form, r²SCAN sees the spin density only along the direction that is being tested, so a tilt of the spins away from that direction has no exchange field.", "The finest k-mesh has 288 points, with a smearing of 0.05 eV. The directions are compared by their free energies at that smearing. The PAW data and the cutoff, of 594 eV, are the defaults of the DFT code.", "The remaining notes are on the crystal's structure and ground state.", "One compound that might be among its lowest competing phases, W₂₅O₇₃ (from the Materials Project, space group P2/c, with 196 atoms in its primitive cell), went uncalculated, so the energy above the hull may be too low."]}, "run_times": {"this_property": ["r²SCAN single point (24 atoms, 36 k-points, spin-polarised): 36 s on 4 vCPUs (Intel Xeon).", "NumPy and SciPy, dipolar sum over the spin density: 21 s on 4 vCPUs (Intel Xeon).", "r²SCAN single point with force-theorem magnetic anisotropy, continued from the converged state (24 atoms, 36 k-points, 288-point k-mesh for the non-self-consistent bands, spin-polarised): 4.3 min on 4 vCPUs (Intel Xeon).", "Together these used 21 vCPU-minutes."]}}